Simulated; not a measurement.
{"formula": "CuTe2Br", "space_group": "P2_1/c", "property": "band gap", "method": {"name": "HSE06, without phonons or spin–orbit coupling, but for the values that name the coupling", "program": "dft", "known_error": "In our tests on 80 compounds of Cu or Ag, HSE06 missed the measured gap by 0.35 eV on average, and was usually too narrow."}, "notes": ["HSE06's band edges were sought on its k-mesh, at points where the ground state's bands lie at or near their edges, and where its own levels pointed to a narrower gap. So a place that symmetry doesn't fix is usually taken from those bands, and is only rough.", "The change that spin–orbit coupling makes to the gap is from HSE06 made self-consistent with it.", "Coordinates of k are in the reciprocal axes of the conventional cell."], "structure": {"cell": {"a": 8.346, "b": 5.024, "c": 12.31, "beta": 116.66}, "sites": [["Cu", "4e", 0.1814, 0.1487, 0.25], ["Te", "4e", 0.2727, 0.0054, 0.6396], ["Te", "4e", 0.418, 0.7009, 0.857], ["Br", "4e", 0.0907, 0.0988, 0.8841]], "relaxed_in": "r²SCAN+rVV10", "starting_structure": "a calculated one from the Materials Project"}, "values": {"band_gap_eV": 1.29, "gap_type": "indirect", "valence_top_at": "near k = (0.09, 0.38, 0.06)", "conduction_bottom_at": "Γ", "least_direct_gap_eV": 1.58, "least_direct_gap_at": "near k = (0.42, 0, −0.47)", "band_gap_with_spin_orbit_eV": 1.26, "least_direct_gap_with_spin_orbit_eV": 1.53}, "measured": ["Measured: optical gap 1.2 eV (single crystal, 298 K, spectral reflectance)."], "ground_state": {"method": "r²SCAN+rVV10", "program": "dft", "energy_above_hull_meV_per_atom": 0, "band_gap_eV": 0.7, "band_gap_with_spin_orbit_eV": 0.69, "magnetic_order": "none"}, "run_times": {"this_property": ["HSE06 single point with band energies (16 atoms, 36 k-points, bands at 8 k-points): 72 s on 32 vCPUs (AMD EPYC).", "HSE06 single point with band energies (16 atoms, 12 k-points, bands at 2 k-points): 34 s on 16 vCPUs (AMD EPYC).", "HSE06+SOC single point with band energies (16 atoms, 12 k-points, bands at 2 k-points): 2.4 min on 32 vCPUs (AMD EPYC).", "Together these used 2.1 vCPU-hours."]}}